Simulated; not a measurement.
{"title": "The residual resistivity of Al3Ni (space group Pnma) with Al on sites of Ni, 6.2 for each 100 of all its sites, which is 25% of its Ni sites", "composition, at.%": {"Al": 81.2, "Ni": 18.8}, "the perfect crystal": "Al3Ni (space group Pnma), Pnma (62)", "series": ["The residual resistivity of Al3Ni (space group Pnma) with Al on sites of Ni", "The residual resistivity of Al3Ni (space group Pnma) with defects, about 6 for each 100 of all the crystal's sites", "The residual resistivity of aluminides with Al on sites of the other element, about 6 for each 100 of all the crystal's sites"], "method": "The Kubo–Greenwood formula, summed by our own script on the levels and velocities of plane-wave PAW DFT in VASP 6.6.1, in r²SCAN, PBEsol and LDA, all on structures that PBEsol relaxed at 400 eV on 2×2×2 k-points. Each method has one self-consistent run on each cell, on 8 other inequivalent k-points, at 400 eV, with a Gaussian smearing of 0.1 eV and the PBE PAW datasets Al and Ni. These cells have no spin, since PBEsol, begun with parallel moments, had kept none over 0.15 μB by the end of its relaxation, though its iterations can lose weak ones. A periodic cell conducts perfectly by itself, so each one's conductivity, as a mean over directions, was summed with an added scattering rate η of 0.1 to 0.5 eV (a Lorentzian's half width), and fitted to 1/(ρ + aη) + cη. The result is the cells' mean ρ, and the extrapolation is our own. The atoms are at rest, so it leaves out phonons, as well as grain boundaries, surfaces, spin–orbit coupling and localisation beyond the cell.", "structures found by": "Three supercells of different shapes each had 144 Al and 48 Ni sites. In each, 12 random Ni atoms were replaced by Al. Each cell was shaken and relaxed on the learned potential PET-MAD, and PBEsol then relaxed its atoms and its cell. The disorder is frozen in, and wasn't annealed. We didn't calculate whether the crystal would hold so much, or would hold it in this form, so a real film may instead have other defects, clusters or a second phase.", "our tests": "We compared about 680 of our results with about 3 defects for each 100 sites, in PBEsol, with the dilute limit by another method and program, which they needn't match exactly. In hosts with ample carriers, about 530 defects with no spin gave a median of 0.99 times that limit, with four fifths between 0.78 and 1.22 times, and all between 0.3 and 2.5. Another 70 weak scatterers, whose limit is under 5 µΩ·cm, gave 0.8 to 2.3 times, and 34 that were run with spin 0.2 to 1.9. In semimetals and other hosts with few carriers, 46 gave 0.1 to 3.3 times. That leaves out the cases that we call unresolved and ten whose guests lay in another place, and no larger amount was compared. The functionals share these errors, so their spread is no bound on them.", "lab check": "This method narrowly passed its lab check on crystals. r²SCAN (or PBEsol, for three with moments) was off by a factor of 1.32 on average, where our limit for passing is 1.35, against the measured residual resistivities of 21 crystals with 2 to 26% of vacancies or solutes. It gave 0.6 to 1.3 times the measured value, but 3.5 times for one nitride whose perfect crystal is unstable. It put in the right order all ten pairs that differ only in amount, and whose measured values differ by over 20%. None had interstitials or exchanged atoms, and none was of NiAl, TiN, Ru, Mo, Rh or Ir.", "doubts": ["Some of these results are doubtful; see the notes after them."], "results": {"r²SCAN": {"the residual resistivity, in µΩ·cm": 46.3, "the same from each cell alone, µΩ·cm": [38.3, 55.9, 44.6], "the same from η of 0.2 to 0.6 eV, µΩ·cm": 53.0, "the same for the perfect crystal, which should give zero, µΩ·cm": 3.9, "states at the Fermi level, per eV and atom": 0.28, "the perfect crystal's states there": 0.26}, "PBEsol": {"the residual resistivity, in µΩ·cm": 43.3, "the same from each cell alone, µΩ·cm": [35.7, 52.8, 41.4], "the same from η of 0.2 to 0.6 eV, µΩ·cm": 49.5, "the same for the perfect crystal, which should give zero, µΩ·cm": 4.1, "states at the Fermi level, per eV and atom": 0.3, "the perfect crystal's states there": 0.28}, "LDA": {"the residual resistivity, in µΩ·cm": 42.7, "the same from each cell alone, µΩ·cm": [35.2, 52.2, 40.6], "the same from η of 0.2 to 0.6 eV, µΩ·cm": 48.8, "the same for the perfect crystal, which should give zero, µΩ·cm": 4.0, "states at the Fermi level, per eV and atom": 0.3, "the perfect crystal's states there": 0.28}}, "the methods' range, as % of their mean": 8, "the resistivity over the number of defects for each 100 of all the sites, µΩ·cm": {"r²SCAN": 7.4, "PBEsol": 6.9, "LDA": 6.8}, "each element's rough share of the states at the Fermi level within the atoms' spheres, in r²SCAN, %": {"Al": 44, "Ni": 56}, "the relaxed cells, in PBEsol": {"density, g/cm³": 3.6, "the perfect crystal's density, g/cm³": 4.03, "swelling over the perfect crystal with as many sites, % by volume (unsure by 0.5 points or more)": 5.6, "the largest principal strain of any cell against the perfect crystal, at equal volumes, % (unsure by up to 2 points)": 3.4, "rms move of the atoms from their sites, Å": 0.21, "shortest and typical distance from an atom of the first element to the nearest of the second, Å": {"Ni–Ni": [3.61, 3.75], "Ni–Al": [2.32, 2.4], "Al–Al": [2.52, 2.68]}}, "the first cell": {"vectors, Å": [[12.952, -0.03, 0.028], [-0.028, 0.041, -14.902], [-0.033, 15.137, -0.041]], "atoms, Å": [["Al", 0.02, 1.84, -5.53], ["Al", 1.09, 3.37, -8.14], ["Al", 1.03, 0.5, -8.16], ["Al", 2.22, 4.18, -5.81], ["Al", 4.33, 3.35, -9.11], ["Al", 5.24, 7.36, -6.73], ["Al", 4.34, 0.39, -9.17], ["Al", 5.26, 4.04, -6.71], ["Al", 2.19, 7.2, -5.77], ["Al", 3.26, 1.86, -7.01], ["Al", 6.43, 5.72, -9.64], ["Al", 3.22, 5.69, -7.89], ["Al", 0.04, 1.86, -0.11], ["Al", 1.07, 3.48, -3.47], ["Al", 1.15, 0.26, -3.29], ["Al", 1.65, 4.18, -0.93], ["Al", 4.32, 3.41, -4.28], ["Al", 5.01, 7.46, -1.71], ["Al", 4.32, 0.33, -4.28], ["Al", 5.07, 3.88, -1.7], ["Al", 1.7, 7.14, -0.98], ["Al", 3.14, 1.87, -2.36], ["Al", 6.41, 5.69, -4.71], ["Al", 3.17, 5.7, -3.09], ["Al", 3.71, 5.62, -0.2], ["Al", 0.06, 1.89, -10.41], ["Al", 1.18, 3.44, -13.01], ["Al", 1.18, 0.41, -13.04], ["Al", 2.14, 4.12, -10.49], ["Al", 4.71, 3.47, -13.96], ["Al", 5.24, 7.35, -11.6], ["Al", 4.55, 0.28, -14.07], ["Al", 5.34, 3.97, -11.47], ["Al", 2.09, 7.19, -10.56], ["Al", 3.3, 1.87, -11.83], ["Al", 6.29, 5.84, -14.65], ["Al", 3.33, 5.52, -12.51], ["Al", 2.65, 2.04, -14.71], ["Al", 12.92, 9.52, -5.44], ["Al", 1.03, 10.86, -8.14], ["Al", 1.08, 7.96, -8.16], ["Al", 2.13, 11.7, -5.69], ["Al", 4.25, 11.01, -9.22], ["Al", 5.37, 14.73, -6.75], ["Al", 4.27, 7.99, -9.16], ["Al", 5.34, 11.76, -6.76], ["Al", 2.14, 14.77, -5.75], ["Al", 3.23, 9.51, -7.04], ["Al", 6.38, 13.26, -9.46], ["Al", 3.27, 13.27, -7.87], ["Al", 0.66, 13.26, -7.27], ["Al", 12.76, 9.46, -0.69], ["Al", 1.05, 10.95, -3.23], ["Al", 0.96, 8.0, -3.42], ["Al", 2.17, 11.85, -0.85], ["Al", 4.32, 11.01, -4.3], ["Al", 5.24, 14.71, -1.8], ["Al", 4.36, 7.99, -4.29], ["Al", 5.25, 11.78, -1.77], ["Al", 2.12, 14.7, -0.79], ["Al", 3.15, 9.49, -2.31], ["Al", 6.39, 13.22, -4.56], ["Al", 3.14, 13.24, -3.07], ["Al", 0.0, 9.48, -10.3], ["Al", 1.39, 11.35, -13.14], ["Al", 1.55, 7.48, -13.2], ["Al", 2.03, 11.82, -10.54], ["Al", 4.36, 11.12, -14.09], ["Al", 5.39, 14.7, -11.61], ["Al", 4.37, 8.04, -14.02], ["Al", 5.35, 11.83, -11.64], ["Al", 2.1, 14.77, -10.57], ["Al", 3.19, 9.54, -11.86], ["Al", 6.4, 13.26, -14.5], ["Al", 3.22, 13.37, -12.76], ["Al", 2.25, 9.48, -14.72], ["Al", 6.42, 1.83, -5.35], ["Al", 7.51, 3.25, -8.22], ["Al", 7.6, 0.35, -8.13], ["Al", 8.38, 3.9, -5.69], ["Al", 10.86, 3.35, -9.29], ["Al", 11.85, 7.23, -6.75], ["Al", 10.85, 0.37, -9.28], ["Al", 11.83, 4.11, -6.8], ["Al", 8.28, 7.52, -5.64], ["Al", 9.71, 1.89, -7.22], ["Al", 12.91, 5.59, -9.45], ["Al", 9.88, 5.64, -8.03], ["Al", 7.37, 5.69, -7.26], ["Al", 10.19, 5.72, -5.31], ["Al", 6.56, 1.79, -0.54], ["Al", 7.47, 3.3, -3.14], ["Al", 7.5, 0.28, -3.16], ["Al", 8.51, 4.16, -0.49], ["Al", 11.05, 3.56, -4.16], ["Al", 11.81, 7.15, -1.84], ["Al", 11.13, 0.09, -4.12], ["Al", 11.93, 4.33, -1.6], ["Al", 8.57, 7.25, -0.61], ["Al", 9.52, 1.9, -1.9], ["Al", -0.02, 5.7, -4.82], ["Al", 9.71, 5.58, -2.65], ["Al", 12.11, 1.87, -2.49], ["Al", 9.15, 1.75, -4.59], ["Al", 7.07, 5.72, -2.23], ["Al", 6.51, 1.78, -10.28], ["Al", 7.54, 3.17, -13.03], ["Al", 7.54, 0.34, -13.12], ["Al", 8.61, 4.1, -10.59], ["Al", 10.75, 3.35, -14.16], ["Al", 12.0, 7.14, -11.66], ["Al", 10.77, 0.41, -14.18], ["Al", 11.87, 4.09, -11.68], ["Al", 8.66, 7.1, -10.62], ["Al", 9.77, 1.84, -11.95], ["Al", 12.73, 5.64, -14.14], ["Al", 9.87, 5.69, -12.78], ["Al", 7.25, 5.67, -12.31], ["Al", 6.43, 9.58, -5.42], ["Al", 7.53, 11.01, -8.16], ["Al", 7.48, 8.12, -8.22], ["Al", 8.56, 11.77, -5.7], ["Al", 11.05, 11.14, -9.27], ["Al", 11.51, 14.85, -6.77], ["Al", 10.99, 7.83, -9.24], ["Al", 11.57, 11.61, -6.71], ["Al", 8.63, 14.59, -5.74], ["Al", 9.67, 9.47, -6.98], ["Al", 12.85, 13.35, -9.72], ["Al", 9.6, 13.21, -8.04], ["Al", 9.0, 9.52, -9.83], ["Al", 6.47, 9.55, -0.45], ["Al", 7.51, 11.04, -3.18], ["Al", 7.48, 8.16, -3.12], ["Al", 8.55, 11.78, -0.72], ["Al", 10.72, 10.99, -4.22], ["Al", 11.92, 14.58, -1.65], ["Al", 10.67, 8.06, -4.25], ["Al", 11.79, 11.77, -1.83], ["Al", 8.54, 14.68, -0.71], ["Al", 9.71, 9.53, -2.02], ["Al", -0.04, 13.16, -4.55], ["Al", 9.62, 13.24, -2.9], ["Al", 6.34, 9.57, -10.33], ["Al", 7.51, 11.03, -13.14], ["Al", 7.51, 8.2, -13.08], ["Al", 8.57, 11.9, -10.69], ["Al", 10.79, 11.06, -14.3], ["Al", 11.77, 14.78, -11.81], ["Al", 10.8, 7.95, -14.25], ["Al", 11.84, 11.78, -11.8], ["Al", 8.54, 14.75, -10.68], ["Al", 9.8, 9.56, -12.29], ["Al", 12.87, 13.25, -14.39], ["Al", 9.63, 13.28, -12.89], ["Al", 12.55, 9.41, -12.9], ["Ni", 5.63, 1.83, -7.69], ["Ni", 2.4, 1.89, -9.56], ["Ni", 0.82, 5.68, -7.17], ["Ni", 4.11, 5.7, -5.36], ["Ni", 5.59, 1.81, -2.84], ["Ni", 2.36, 1.89, -4.74], ["Ni", 0.74, 5.71, -2.61], ["Ni", 5.63, 1.79, -12.53], ["Ni", 0.89, 5.58, -11.94], ["Ni", 4.09, 5.68, -10.16], ["Ni", 5.58, 9.54, -7.81], ["Ni", 2.34, 9.48, -9.61], ["Ni", 4.04, 13.24, -5.35], ["Ni", 5.55, 9.56, -2.78], ["Ni", 2.36, 9.46, -4.73], ["Ni", 0.83, 13.21, -2.26], ["Ni", 4.06, 13.26, -0.24], ["Ni", 5.55, 9.58, -12.63], ["Ni", 0.82, 13.36, -12.09], ["Ni", 4.02, 13.27, -10.19], ["Ni", 12.07, 1.88, -7.77], ["Ni", 8.89, 1.85, -9.65], ["Ni", 10.49, 5.66, -0.22], ["Ni", 12.13, 1.89, -12.7], ["Ni", 8.82, 1.85, -14.53], ["Ni", 10.57, 5.63, -10.33], ["Ni", 12.02, 9.44, -7.74], ["Ni", 7.29, 13.24, -7.2], ["Ni", 10.55, 13.18, -5.23], ["Ni", 12.02, 9.48, -2.92], ["Ni", 8.77, 9.58, -4.61], ["Ni", 7.24, 13.24, -2.21], ["Ni", 10.53, 13.24, -0.28], ["Ni", 8.84, 9.55, -14.62], ["Ni", 7.29, 13.26, -12.16], ["Ni", 10.52, 13.28, -10.33]]}, "notes_on_the_results": {"doubts": ["The perfect crystal should give zero, but gives 4.1 µΩ·cm in PBEsol and 4.0 µΩ·cm in LDA, as the fit can take low transitions between a crystal's own bands for scattering. This value may be too high by about as much.", "In the relaxation up to 7 of a cell's atoms on sites moved by over 0.6 Å, so many of its defects may have changed their form, and the name says only how they began.", "A cell changed its shape by 3%, which a film's surroundings might not allow."]}, "run_times": ["relaxations with the learned potential PET-MAD, and not DFT, 4 runs (192 atoms): 55 to 161 s each on 4 vCPUs (AMD EPYC).", "PBEsol test for moments, in VASP, 4 runs (192 atoms): 836 to 1,180 s each on 32 vCPUs (AMD EPYC, Intel Xeon).", "PBEsol relaxation, in VASP, 5 runs (192 atoms): 292 to 2,731 s each on 32 vCPUs (AMD EPYC, Intel Xeon).", "r²SCAN single point with optical matrix elements, in VASP, 6 runs (192 atoms): 1,377 to 3,461 s each on 32 vCPUs (AMD EPYC, Intel Xeon).", "PBEsol single point with optical matrix elements, in VASP, 6 runs (192 atoms): 749 to 1,421 s each on 32 vCPUs (AMD EPYC, Intel Xeon).", "LDA single point with optical matrix elements, in VASP, 6 runs (192 atoms): 969 to 1,503 s each on 32 vCPUs (AMD EPYC, Intel Xeon)."]}